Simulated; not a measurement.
{"formula": "La3Ni2PtZn3", "space_group": "P-62m", "property": "Bader charges", "method": {"name": "r²SCAN, with Bader's analysis of the density", "program": "our DFT code", "known_error": "In our tests on over 100 crystals, our DFT code's and VASP's mean charges of an element differed by 0.01 e in the median, and by about 0.3 e at most, in perchlorates, where our DFT code's match a calculation with all the electrons."}, "notes": ["A Bader charge is not an oxidation state: in a salt it's usually smaller, and in an alloy it also counts how the atoms share the space.", "Our own script averages the atoms' charges, and gives any maximum of the density on a bond between two like atoms of a non-metal or metalloid to those atoms.", "Electrons between the atoms, as in an electride, count as an atom's unless the density has a maximum there.", "The values leave out spin–orbit coupling."], "structure": {"cell": {"a": 7.319, "c": 3.963}, "sites": [["La", "3f", 0.4201, 0, 0], ["Ni", "2d", "1/3", "2/3", 0.5], ["Pt", "1a", 0, 0, 0], ["Zn", "3g", 0.7627, 0, 0.5]], "relaxed_in": "r²SCAN", "starting_structure": "a calculated one from the Open Quantum Materials Database"}, "values": {"mean_charges_e": {"La": 1.3, "Ni": -1.06, "Pt": -1.4, "Zn": -0.12}, "mean_basin_volumes_Å3": {"La": 22.2, "Ni": 20.3, "Pt": 24.5, "Zn": 17.4}}, "ground_state": {"method": "r²SCAN", "program": "our DFT code", "energy_above_hull_meV_per_atom": 54, "magnetic_order": "none"}, "run_times": {"this_property": ["Our DFT code, r²SCAN single point with Bader charges (9 atoms, 637 k-points): 47 s on 4 vCPUs (AMD EPYC)."]}}